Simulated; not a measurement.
{"material": "amorphous Si₄₀Se₆₀", "nominal_atomic_percent": {"Se": 60.0, "Si": 40.0}, "how_its_cells_were_made": "A learned potential (a NEP) cooled 6 melts of about 100 atoms (starting temperature 1200 K) at 0.7 K/ps, under 0.3 GPa, and another, PET-MAD, annealed them. VASP, in r²SCAN+rVV10 without spin, then relaxed each glass's atoms and volume at 0 K. The melts were cooled under a load, which was chosen to bring six trial glasses near their measured densities. So fast a quench leaves more disorder than a real glass has, and the composition may really crystallise or unmix.", "cells": 6, "density": {"method": "The volume that VASP's r²SCAN+rVV10 gave after the learned potential's quench.", "known_error": "It was about 4% under the measured density in 32 chalcogenide glasses and films.", "g_per_cm3": 3.2}, "thermal_conductivity": {"method": "Calculated by the harmonic theory of Allen and Feldman, in r²SCAN+rVV10 without spin, by our plane-wave PAW DFT code. That relaxed each cell's atoms again at its volume, to 0.003 eV/Å, and found its force constants by perturbation theory, at 300 eV and Γ. They were interpolated to 4×4×4 wavevectors, with the long-ranged forces of the Born charges. A mode's diffusivity sums its couplings to the others by the heat flux, and we gave that sum's delta function a Gaussian's standard deviation of 0.54 to 0.55 meV, which is four spacings of the lower half of the modes. The modes have Bose–Einstein statistics, and the structure is frozen at every temperature. Anharmonicity, the long free paths of sound waves, any electrons' heat and a film's interfaces are left out.", "known_error": "It usually reads low, and it failed its check on changes. For about 35 chalcogenide glasses and films at room temperature, it gave a median of about 0.75 of the measured value, and 0.6 to 1.15 for eight in ten. Most bulk selenides read about 0.7, as did Ge₂Sb₂Te₅, the best-measured film, while one laboratory's films and two Te-rich glasses mostly read high. It followed the changes among bulk Ge–Ga–Se glasses, but among like tellurides it did worse than assuming none. Other temperatures are unchecked, and many such glasses soften or crystallise below 600 K.", "numerical_tests": "In tests on about ten chalcogenide cells, another k-point moved the value at 300 K by up to 4%, and the recommended 500 eV by about 1% at most. Leaving out the Born charges' forces lowered it by 2 to 6%. VASP's force constants, with our own sum, gave 7% more in one cell. Twice the atoms moved GeSe₂'s by −1 ± 3%.", "at_300_k_w_per_m_k": 0.178, "its_standard_error_over_the_cells": 0.005, "by_cell_at_300_k_w_per_m_k": {"1": 0.183, "2": 0.164, "3": 0.196, "4": 0.173, "5": 0.171, "6": 0.179}, "thermal_diffusivity_at_300_k_mm2_per_s": 0.148, "by_temperature_w_per_m_k": {"100 K": 0.138, "150 K": 0.155, "200 K": 0.166, "250 K": 0.173, "300 K": 0.178, "400 K": 0.183, "500 K": 0.185, "600 K": 0.187}}, "minimum_thermal_conductivity": {"method": "Cahill and Pohl's formula, for comparison, with the speeds of sound from Voigt's averages of VASP's r²SCAN+rVV10 elastic constants. For those a learned potential proposed how the ions follow a strain.", "known_error": "It reads high. For about 35 chalcogenides, the value at 300 K was a median 1.3 times the measured one, and 1.1 to 2.1 for eight in ten. Such cells' Young's moduli average about 14% under the measured ones, so the speeds are probably a little low.", "longitudinal_and_transverse_speeds_km_per_s": [2.62, 1.48], "at_300_k_w_per_m_k": 0.31, "at_high_temperature_w_per_m_k": 0.32}, "thermodynamics": {"method": "Our harmonic sums over the same r²SCAN+rVV10 modes of our DFT code, at constant volume.", "known_error": "They weren't checked against measurements. They leave out anharmonicity, expansion, the glass transition and the configurational entropy.", "heat_capacity_j_per_g_k": {"100 K": 0.228, "150 K": 0.289, "200 K": 0.33, "250 K": 0.357, "300 K": 0.375, "400 K": 0.395, "500 K": 0.405, "600 K": 0.411}, "vibrational_entropy_at_300_k_j_per_k_and_mole_of_atoms": 32.9, "zero_point_energy_mev_per_atom": 41.6}, "vibrations": {"method": "Our sums over the same harmonic r²SCAN+rVV10 modes and Allen–Feldman diffusivities of our DFT code, with the cells pooled. A participation ratio is 1 where all atoms share a mode's energy equally.", "known_error": "They weren't checked against measurements. In four cells of various glasses, VASP's wavenumbers agreed within about 5 cm⁻¹ (root mean square). So small a cell describes the lowest band poorly, and overstates a localised mode's participation ratio.", "columns": ["per cent of the modes", "their mean diffusivity in mm²/s", "per cent of the conductivity at 300 K", "their mean participation ratio at Γ", "per cent of the infrared intensity at Γ, by the Born charges of every cell"], "by_wavenumber_per_cm": {"0 to 50": [10.7, 0.374, 30.6, 0.33, 0.2], "50 to 100": [18.4, 0.201, 28.0, 0.34, 0.7], "100 to 150": [17.7, 0.144, 19.0, 0.38, 1.4], "150 to 200": [8.1, 0.081, 4.8, 0.27, 1.6], "200 to 250": [7.2, 0.034, 1.7, 0.14, 2.2], "250 to 300": [3.2, 0.022, 0.5, 0.12, 6.8], "300 to 350": [5.1, 0.024, 0.8, 0.09, 17.5], "350 to 400": [7.7, 0.133, 6.0, 0.16, 42.2], "400 to 450": [9.8, 0.108, 5.8, 0.19, 16.0], "450 to 500": [9.4, 0.058, 2.8, 0.14, 10.3], "500 to 550": [2.7, 0.008, 0.1, 0.05, 1.0]}}, "dielectric_response": {"method": "Perturbation theory in r²SCAN+rVV10 by our DFT code, on one shifted k-point, with the ions' part from the harmonic modes at Γ. One soft mode can dominate that part in a cell, so these are medians over every cell.", "known_error": "These weren't checked against measurements, and defect levels in a quenched cell's gap can inflate them. In 99 chalcogenide cells the electronic constant was a median 6% above that of a method in VASP, and the static one 9%. In cell 4, the program warned that the k-points may be too few for this response.", "electronic_dielectric_constant": 5.1, "static_dielectric_constant": 6.77, "mean_born_charges_e": {"Se": -1.18, "Si": 1.77}}, "run_times": ["r²SCAN+rVV10 relaxation, perturbation theory with a field and Allen–Feldman sums in our DFT code, 6 runs (100 atoms): 711 to 930 s each on 16 vCPUs (AMD EPYC)."]}